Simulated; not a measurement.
{"formula": "Fe3Ga", "space_group": "Fm-3m", "property": "the elastic constants, and the bulk, shear and Young's moduli", "method": {"name": "small strains, starting from the crystal as relaxed in vdW-DF3-opt2", "program": "VASP 6.6.1", "run_in": "vdW-DF3-opt2", "as_run": ["VASP strained the relaxed crystal, in vdW-DF3-opt2."], "in_general": "The cell is strained slightly along each independent direction, its atoms are relaxed, and the elastic constants are read from the stresses, in the ground state's own method and magnetic order. The moduli are Hill's means for a dense polycrystal at 0 K. They say how a perfect crystal gives at first, and nothing of when it yields or breaks. Our DFT code, VASP or ABINIT gives the forces and stresses, and our own scripts fit the constants to them. Outside our DFT code they also relax the atoms, and they correct VASP's stress for its cutoff.", "caveats": ["Fe–Ga crystals of this composition are usually body-centred cubic, and only partly ordered. This is their fully ordered form, in Fm-3m, with the same cubic axes."]}, "notes": ["VASP strained the relaxed crystal, in vdW-DF3-opt2."], "caution": "Some of these results are doubtful; see the notes after them.", "values": {"bulk_modulus_in_GPa": 189, "shear_modulus_in_GPa": 62, "Young's_modulus_in_GPa": 167}, "structure": {"cell": {"a": 5.706}, "sites": [["Fe", "4a", 0, 0, 0], ["Fe", "8c", 0.25, 0.25, 0.25], ["Ga", "4b", 0.5, 0.5, 0.5]], "relaxed_in": "vdW-DF3-opt2", "starting_structure": "a calculated one from the Materials Project"}, "notes_on_the_results": {"notes": ["Elastic constants in GPa (atoms relaxed under strains of about 2%): C₁₁ = 209, C₁₂ = 179, C₄₄ = 141.", "A polycrystal, by Hill's mean: bulk modulus 189 GPa, shear modulus 61.6 GPa, Young's modulus 167 GPa, Poisson's ratio 0.35. The crystal is so anisotropic that the mean is only a rough guide, since Reuss's and Voigt's bounds put the shear modulus between 32.6 and 90.5 GPa."]}, "run_times": {"this_calculation": ["The learned potential PET-OMat, finite-difference Hessian to precondition DFT's relaxation, 3 runs (4 atoms): 1 to 8 s each on 4 vCPUs (AMD EPYC), summing to 17 s.", "VASP, vdW-DF3-opt2 relaxation in a fixed cell for the elastic constants, 3 runs (4 atoms, 18×18×18 k-mesh, spin-polarised): from 2.4 min (1 step) to 20 min (3 steps) on 16 vCPUs, summing to 39 min.", "Together these used 10 vCPU-hours."]}}